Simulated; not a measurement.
{"formula": "CeNiGa6", "space_group": "P4/mmm", "property": "altermagnetism and spin splitting", "method": {"name": "r²SCAN", "program": "dft", "known_error": "Its classing of a given order agreed with a second analysis for all 137 antiferromagnets in our tests, so it is as sure as the calculated order and structure."}, "notes": ["In the calculated order, spins are opposed in all of the Ce–Ce pairs at 4.25 Å and in none at 6.01 Å. The real crystal's pattern can be another.", "The remaining notes are on the crystal's structure and ground state.", "r²SCAN leaves the 4f electron of trivalent Ce at the Fermi level, which can make an insulator a metal. A partly filled 4f shell has several states in r²SCAN, and a calculation can end in one that is up to 0.1 eV per atom above the lowest.", "r²SCAN can give a metal moments that are too large, or that the real one lacks, and can choose the wrong order."], "caution": "The crystal's structure or ground state is in some doubt; see the notes after the results.", "structure": {"cell": {"a": 4.253, "c": 7.821}, "sites": [["Ce", "1a", 0, 0, 0], ["Ni", "1b", 0, 0, 0.5], ["Ga", "2h", 0.5, 0.5, 0.1527], ["Ga", "4i", 0, 0.5, 0.3362]], "relaxed_in": "r²SCAN", "starting_structure": "a calculated one from the Materials Project"}, "values": {"is_altermagnet": false, "largest_spin_moment_within_a_sphere_μB": 0.98}, "ground_state": {"method": "r²SCAN", "program": "dft", "energy_above_hull_meV_per_atom": 0, "magnetic_order": "antiferromagnetic", "kind_of_order_is_decided_in_this_method": false}, "notes_on_the_results": {"notes": ["It isn't an altermagnet, since a translation takes one spin's atoms to the other's, which makes the two spins' bands the same at every k-point. None of the orders that were searched is one.", "The remaining notes are on the crystal's structure and ground state.", "The magnetic order is undecided, since the states that were compared may fill their orbitals differently."]}}